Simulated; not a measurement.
{"formula": "Y3ZnTe2", "space_group": "Immm", "property": "Bader charges", "method": {"name": "r²SCAN+rVV10, with Bader's analysis of the density", "program": "our DFT code", "known_error": "In our tests on over 100 crystals, our DFT code's and VASP's mean charges of an element differed by 0.01 e in the median, and by about 0.3 e at most, in perchlorates, where our DFT code's match a calculation with all the electrons."}, "notes": ["A Bader charge is not an oxidation state: in a salt it's usually smaller, and in an alloy it also counts how the atoms share the space.", "Our own script averages the atoms' charges, and gives any maximum of the density on a bond between two like atoms of a non-metal or metalloid to those atoms.", "Electrons between the atoms, as in an electride, count as an atom's unless the density has a maximum there.", "The values leave out spin–orbit coupling."], "structure": {"cell": {"a": 4.146, "b": 6.071, "c": 13.224}, "sites": [["Y", "2a", 0, 0, 0], ["Y", "4i", 0, 0, 0.347], ["Zn", "2d", 0.5, 0, 0.5], ["Te", "4j", 0.5, 0, 0.173]], "relaxed_in": "r²SCAN+rVV10", "starting_structure": "a calculated one from the Alexandria database"}, "values": {"mean_charges_e": {"Y": 1.62, "Zn": -1.86, "Te": -1.5}, "mean_basin_volumes_Å3": {"Y": 17.6, "Zn": 34.7, "Te": 39.5}}, "ground_state": {"method": "r²SCAN+rVV10", "program": "our DFT code", "energy_above_hull_meV_per_atom": 52, "magnetic_order": "none"}, "run_times": {"this_property": ["Our DFT code, r²SCAN+rVV10 single point with Bader charges (6 atoms, 540 k-points): 24 s on 4 vCPUs (AMD EPYC)."]}}